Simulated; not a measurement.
{"formula": "EuAgP", "space_group": "P6_3/mmc", "property": "electric field gradients and quadrupole couplings", "method": {"name": "r²SCAN", "program": "dft", "known_error": "In our tests on 74 crystals, none a known magnet or with a U, 83 quadrupole couplings lay typically 10% from the measured ones, but small ones can be far off, and in four salts with nearly degenerate d orbitals Fe's Mössbauer splittings were mostly 1.6 to 3 times too large."}, "notes": ["The gradients are for atoms at rest. Vzz is the tensor's principal value of largest size. A coupling is the size of eQVzz/h, for the isotope's tabulated quadrupole moment Q (Stone, IAEA, INDC(NDS)-0833, 2021).", "Spin–orbit coupling is left out, which can move the gradients at and beside Eu. In our tests it moved some heavy elements' by next to nothing, and Bi's in Bi₂Se₃ by over half.", "We haven't compared a gradient at Eu with measurement, so the known error doesn't cover it.", "The gradients are those of the magnetic state, whose order, uneven filling of the orbitals or slight distortion can give a site a gradient or an asymmetry that the structure's symmetry forbids. Where it makes a site's atoms differ, the largest is given. An NQR line leaves out the hyperfine field of that order, which would split it.", "The remaining notes are on the crystal's structure and ground state.", "r²SCAN can make the volume of a compound of divalent Eu 5% too small.", "r²SCAN can choose the wrong magnetic order in a metal."], "caution": "Some of these results are doubtful; see the notes after them.", "structure": {"cell": {"a": 4.375, "c": 8.009}, "sites": [["Eu", "2a", 0, 0, 0], ["Ag", "2c", "1/3", "2/3", 0.25], ["P", "2d", "1/3", "2/3", 0.75]], "relaxed_in": "r²SCAN", "starting_structure": "a measured one from the Crystallography Open Database"}, "values": {"sites": {"Eu": {"Vzz_1e21_V_per_m2": -0.4, "asymmetry": 0.0, "Vzz_axis": "along c", "isotope": "151Eu", "quadrupole_coupling_size_MHz": 8.67, "highest_NQR_line_MHz": 2.6}, "Ag": {"Vzz_1e21_V_per_m2": 19.9, "asymmetry": 0.0}, "P": {"Vzz_1e21_V_per_m2": -3.93, "asymmetry": 0.0}}}, "ground_state": {"method": "r²SCAN", "program": "dft", "energy_above_hull_meV_per_atom": 0, "magnetic_order": "ferromagnetic"}, "notes_on_the_results": {"notes": ["At Ag and P, a coarser mesh of k-points may change the gradient by up to a quarter, or by 0.04 × 10²¹ V/m² where it is small.", "The remaining notes are on the crystal's structure and ground state.", "r²SCAN puts europium's filled 4f states too high, which often closes a gap, and then makes its magnetic order unreliable. In that functional the crystal's electrons nearly fill whole bands, so the real one may well be a semiconductor."]}, "run_times": {"this_property": ["r²SCAN single point with electric field gradients, 2 runs (6 atoms, spin-polarised): 21 s (1,800 k-points) and 39 s (3,610 k-points) on 16 vCPUs (AMD EPYC)."]}}